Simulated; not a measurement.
{"material": "Pbam Y₄C₅(100) on P2₁/m MoTe₂(001)", "family": "joints between two conductors", "design": {"substrate": "MoTe2 P2_1/m", "film": "Y4C5", "fit": 1}, "method": "One abrupt interface between two stoichiometric slabs in vacuum, at 0 K, with the film strained to the substrate. Indices are on the axes of each space group's standard setting. Each crystal was relaxed beforehand in r²SCAN+rVV10 in VASP. The learned potential PET-MAD ranked its faces and endings, and with D3 chose the arrangement, and but for magnetic metals and some other magnets set the film's thinning and inner displacements and each slab's far face, which DFT holds as they are. r²SCAN+rVV10 in our DFT code (PAW, 480 eV, dipole correction) relaxed up to 6 Å on each side of the interface, and the same atoms of each slab alone, for up to three pairs of endings. The values are those of the pair with the highest work of separation less the cost of its two cuts, which is the potential's less what the bare slabs gain in DFT.", "check_against_measurements": {"summary": "The works were compared with published values for 30 pairs. The 6 pairs of solid elements, whose values rest on estimated surface energies, were 0.27 J/m² off (root mean square), but the 24 of a metal on a carbide, nitride or boride, mostly measured as liquid drops and then raised by 28% (the median by which the solid metals' calculated surface energies exceed their liquids' measured surface tensions), were 1.3 J/m² too high on average, and their differences hardly beat predicting none (1.15 against 1.26 J/m²). The work functions of 41 faces, nearly all of elements, were 0.31 eV off, and 0.11 eV too low on average. Works between other compounds, and the distance, are unchecked. About a fifth of the library was added after this comparison: most of its magnets, ordered alloys and semimetals, every crystal of over 24 atoms, and those with Pr, Nd or a noble gas.", "properties": {"work of separation": {"bar": "missed, with an error in a change of 1.18 J/m², against a bar of 0.45 and 1.44 for predicting no change", "least_change_taken_as_resolved": "1.45 J/m²"}, "contact potential": {"bar": "missed, with an error in a change of 0.41 eV, against a bar of 0.30 and 0.82 for predicting no change", "least_change_taken_as_resolved": "0.45 eV"}}}, "warnings": ["Nothing tests how far the two crystals would react in time, or whether this interface could be grown. Other faces, endings or oxygen contents can give very different values."], "caution": "Some of these results are doubtful; see the notes after them.", "substrate": {"formula": "MoTe2", "space_group": "P2_1/m", "lattice_lengths_A": [6.331, 3.497, 14.167], "face": "(001)", "cells_in_the_ending": 1, "outer_planes_before_relaxing": "Te, Te at 0.6 Å, Mo₂ at 2.1 Å", "on_the_relaxed_bare_face": "each element's outermost atom lies at a depth of 0.0 Å for Te and 1.9 Å for Mo", "bare_work_function_eV": 4.78}, "film": {"formula": "Y4C5", "space_group": "Pbam", "lattice_lengths_A": [6.567, 11.939, 3.661], "face": "(100)", "cells_in_the_ending": 1, "outer_planes_before_relaxing": "Y, YC₂ at 0.9 Å, C at 1.6 Å, YC₂ at 2.4 Å (the cut goes through a plane of Y₂, and leaves it partly filled, with Y)", "on_the_relaxed_bare_face": "each element's outermost atom lies at a depth of 0.0 Å for Y and 0.6 Å for C", "note": "The lattice lengths are the unstrained crystal's, and the bare levels the strained film's.", "bare_work_function_eV": 3.49}, "fit": "2 cells of Y₄C₅(100) on 4 of MoTe₂(001), with [001] along [1-10], in 88.6 Å² and 120 atoms; the film is strained by +3.4% and −2.0% in the plane and −0.1% along its normal", "values": {"work_of_separation_J_per_m2": 1.17, "shortest_distance_across_A": 2.96, "contact_potential_eV": -1.28}, "standard_errors": {}, "definitions": {"work_of_separation_J_per_m2": "The energy to part the interface into two relaxed slabs, with the film still strained.", "shortest_distance_across_A": "The shortest distance between an atom of the substrate and one of the film.", "contact_potential_eV": "The film's work function less the substrate's, on the bare faces that join."}, "search": ["the learned potential PET-MAD, with D3's dispersion, relaxed 32 placings of 2 pairs of endings, and has a work of separation of 1.32 J/m² for this one", "MoTe₂ ends, before relaxing and in one cell of its face, in Te, Te at 0.6 Å, Mo₂ at 2.1 Å", "Y₄C₅ ends, before relaxing and in one cell of its face, in Y, YC₂ at 0.9 Å, C at 1.6 Å, YC₂ at 2.4 Å (the cut goes through a plane of Y₂, and leaves it partly filled, with Y)"], "other_endings": ["in the same DFT with MoTe₂ ending in another arrangement of the same planes, which ranks 0.00 J/m² behind: contact potential −1.28 eV and work of separation 1.16 J/m², with a bare work function of 4.78 eV for MoTe₂ and Y–Te nearest across (its joined cell's furthest atom, of Te, moved 0.90 Å)", "another pair of endings ties with the first, in this ranking or in the potential's alone, so its values could have come first"], "bonding": "shortest distance across 2.96 Å (Y–Te, the film's atom first); contacts within 1.17 times their covalent radii and 0.7 Å of both atoms' shortest: Y–Te 13.5 per nm² at 2.96–3.76 Å", "structure": {"cell_A": [[3.497, 6.331, 0.0], [-10.492, 6.331, 0.0], [0.0, 0.0, 40.32]], "symbols": "Te Te Mo Mo Te Te Te Te Mo Mo Te Te Te Te Mo Mo Te Te Te Te Mo Mo Te Te Te Te Mo Mo Te Te Te Te Mo Mo Te Te Te Te Mo Mo Te Te Te Te Mo Mo Te Te Y C Y C C C Y C Y Y C Y C C C Y C Y Y C Y C C C Y C Y Y C Y C C C Y C Y Y C Y C C C Y C Y Y C Y C C C Y C Y Y C Y C C C Y C Y Y C Y C C C Y C Y", "substrate_atoms": 48, "positions_from_the_learned_potential_A": [[-6.12, 11.37, 7.28], [-4.37, 8.23, 7.85], [-4.37, 10.71, 9.23], [-6.12, 6.66, 9.43], [-6.12, 9.13, 10.78], [-7.87, 6.0, 11.38], [-4.36, 8.49, 14.33], [-6.0, 11.62, 14.74], [-6.11, 9.18, 16.23], [-4.44, 6.88, 16.47], [-4.42, 10.76, 17.83], [-6.21, 7.59, 18.41], [-6.12, 5.04, 7.28], [-0.87, 8.23, 7.85], [-4.37, 4.38, 9.23], [-2.62, 6.66, 9.43], [-2.62, 9.13, 10.78], [-4.37, 6.0, 11.38], [-0.98, 8.44, 14.26], [-6.1, 5.31, 14.83], [-2.63, 9.22, 16.26], [-1.12, 6.81, 16.38], [-4.47, 4.42, 17.94], [-2.76, 7.62, 18.42], [0.88, 5.04, 7.28], [-7.87, 8.23, 7.85], [-7.87, 10.71, 9.23], [-9.62, 6.66, 9.43], [0.88, 2.8, 10.78], [2.62, 6.0, 11.38], [-7.79, 8.52, 14.21], [0.91, 5.46, 14.89], [1.12, 2.92, 16.2], [-7.83, 6.86, 16.37], [-7.74, 10.77, 17.79], [-9.53, 7.61, 18.3], [-2.62, 5.04, 7.28], [-0.87, 1.9, 7.85], [-0.87, 4.38, 9.23], [0.87, 6.66, 9.43], [-2.62, 2.8, 10.78], [-0.87, 6.0, 11.38], [-0.89, 2.38, 14.36], [-2.78, 5.3, 14.81], [-2.9, 2.86, 16.24], [-0.54, 0.55, 16.24], [-0.9, 4.28, 17.62], [1.01, 7.29, 18.02], [-6.17, 9.54, 33.04], [-4.13, 8.36, 32.45], [2.7, 6.24, 32.1], [-3.18, 7.81, 31.81], [-5.74, 11.38, 31.53], [0.34, 5.58, 30.67], [-3.64, 10.15, 30.77], [1.46, 4.88, 30.57], [-7.03, 10.04, 29.83], [-1.76, 6.88, 29.89], [-3.82, 8.11, 29.11], [1.59, 6.97, 28.91], [-4.94, 8.78, 28.89], [-0.46, 8.21, 28.23], [2.29, 4.45, 27.56], [-2.49, 9.42, 27.51], [1.16, 5.12, 27.31], [-0.86, 6.34, 26.61], [-6.11, 9.51, 26.55], [-4.08, 8.28, 25.85], [2.78, 6.24, 25.68], [-2.98, 7.63, 25.49], [-5.69, 11.36, 24.95], [0.29, 5.64, 24.31], [-3.65, 10.13, 24.22], [1.41, 4.96, 24.1], [-7.0, 10.03, 23.32], [-1.84, 6.9, 23.24], [-3.83, 8.08, 22.46], [1.55, 7.0, 22.44], [-4.95, 8.78, 22.47], [-0.55, 8.24, 21.6], [2.14, 4.62, 21.5], [-2.6, 9.46, 20.9], [1.17, 5.14, 20.87], [-0.81, 6.23, 20.12], [-7.92, 6.38, 33.04], [-5.88, 5.2, 32.45], [0.95, 3.07, 32.1], [-4.93, 4.65, 31.81], [-7.49, 8.22, 31.53], [-1.41, 2.42, 30.67], [-5.39, 6.98, 30.77], [-0.28, 1.72, 30.57], [-8.78, 6.88, 29.83], [-3.51, 3.71, 29.89], [-5.57, 4.94, 29.11], [-0.16, 3.81, 28.91], [-6.69, 5.62, 28.89], [-2.21, 5.04, 28.23], [0.54, 1.29, 27.56], [-4.24, 6.26, 27.51], [-0.59, 1.95, 27.31], [-2.61, 3.17, 26.61], [-7.85, 6.34, 26.55], [-5.83, 5.12, 25.85], [1.03, 3.07, 25.68], [-4.72, 4.47, 25.5], [-7.44, 8.19, 24.95], [-1.47, 2.46, 24.3], [-5.39, 6.96, 24.22], [-0.35, 1.79, 24.1], [-8.76, 6.87, 23.31], [-3.59, 3.72, 23.24], [-5.57, 4.93, 22.48], [-0.2, 3.85, 22.48], [-6.7, 5.61, 22.46], [-2.3, 5.07, 21.62], [0.31, 1.5, 21.56], [-4.33, 6.26, 20.88], [-0.63, 2.06, 20.91], [-2.58, 3.18, 20.08]], "relaxed_positions_A": [[-6.12, 11.37, 7.28], [-4.37, 8.23, 7.85], [-4.37, 10.71, 9.23], [-6.12, 6.66, 9.43], [-6.12, 9.13, 10.78], [-7.87, 6.0, 11.38], [-4.45, 8.52, 14.41], [-6.07, 11.7, 14.88], [-6.15, 9.25, 16.38], [-4.43, 6.88, 16.55], [-4.43, 10.84, 18.02], [-6.18, 7.59, 18.51], [-6.12, 5.04, 7.28], [-0.87, 8.23, 7.85], [-4.37, 4.38, 9.23], [-2.62, 6.66, 9.43], [-2.62, 9.13, 10.78], [-4.37, 6.0, 11.38], [-0.98, 8.65, 14.55], [-6.2, 5.34, 14.96], [-2.91, 9.26, 16.42], [-1.13, 6.93, 16.56], [-4.47, 4.4, 18.02], [-2.83, 7.67, 18.55], [0.88, 5.04, 7.28], [-7.87, 8.23, 7.85], [-7.87, 10.71, 9.23], [-9.62, 6.66, 9.43], [0.88, 2.8, 10.78], [2.62, 6.0, 11.38], [-7.86, 8.63, 14.39], [0.86, 5.52, 15.05], [0.94, 2.98, 16.35], [-7.83, 6.95, 16.52], [-7.78, 10.85, 17.9], [-9.53, 7.64, 18.47], [-2.62, 5.04, 7.28], [-0.87, 1.9, 7.85], [-0.87, 4.38, 9.23], [0.87, 6.66, 9.43], [-2.62, 2.8, 10.78], [-0.87, 6.0, 11.38], [-0.81, 2.31, 14.36], [-2.69, 5.35, 14.97], [-2.5, 2.87, 16.32], [-0.59, 0.61, 16.45], [-0.9, 4.44, 17.87], [0.98, 7.41, 18.23], [-6.24, 9.65, 33.31], [-4.2, 8.48, 32.72], [2.63, 6.35, 32.37], [-3.25, 7.93, 32.08], [-5.81, 11.49, 31.8], [0.27, 5.69, 30.94], [-3.71, 10.26, 31.04], [1.4, 4.99, 30.84], [-7.1, 10.16, 30.1], [-1.82, 6.99, 30.16], [-3.89, 8.22, 29.38], [1.52, 7.08, 29.18], [-5.01, 8.9, 29.16], [-0.53, 8.32, 28.5], [2.22, 4.56, 27.83], [-2.55, 9.53, 27.78], [1.09, 5.23, 27.58], [-0.93, 6.45, 26.88], [-6.17, 9.62, 26.82], [-4.15, 8.39, 26.12], [2.73, 6.34, 25.91], [-3.06, 7.75, 25.75], [-5.77, 11.48, 25.22], [0.14, 5.8, 24.51], [-3.75, 10.26, 24.47], [1.27, 5.11, 24.41], [-7.1, 10.17, 23.56], [-1.92, 7.03, 23.47], [-3.94, 8.22, 22.7], [1.46, 7.14, 22.69], [-5.05, 8.92, 22.72], [-0.61, 8.36, 21.83], [2.07, 4.73, 21.7], [-2.68, 9.58, 21.1], [1.11, 5.26, 21.08], [-0.87, 6.38, 20.37], [-7.99, 6.49, 33.31], [-5.95, 5.31, 32.72], [0.88, 3.18, 32.37], [-5.0, 4.76, 32.08], [-7.56, 8.33, 31.8], [-1.48, 2.53, 30.94], [-5.46, 7.09, 31.04], [-0.35, 1.83, 30.84], [-8.85, 6.99, 30.1], [-3.57, 3.82, 30.16], [-5.64, 5.06, 29.38], [-0.23, 3.92, 29.18], [-6.76, 5.73, 29.16], [-2.28, 5.15, 28.5], [0.47, 1.4, 27.83], [-4.3, 6.37, 27.78], [-0.65, 2.07, 27.58], [-2.67, 3.28, 26.88], [-7.92, 6.45, 26.82], [-5.9, 5.23, 26.12], [0.99, 3.18, 25.91], [-4.8, 4.58, 25.77], [-7.52, 8.31, 25.22], [-1.62, 2.63, 24.51], [-5.49, 7.1, 24.46], [-0.49, 1.95, 24.41], [-8.86, 7.0, 23.56], [-3.68, 3.85, 23.46], [-5.69, 5.06, 22.71], [-0.29, 3.98, 22.71], [-6.8, 5.75, 22.72], [-2.36, 5.18, 21.85], [0.25, 1.6, 21.73], [-4.42, 6.38, 21.11], [-0.69, 2.16, 21.09], [-2.65, 3.31, 20.3]], "largest_force_eV_per_A": 0.095}, "notes_on_the_results": {"warnings": ["MoTe₂ has few states at its Fermi level, which its faces, strain or doping can therefore move, and it's calculated without spin–orbit coupling."]}, "run_times": ["structure search with the learned potential PET-MAD and D3 (120 atoms): 218 s on 16 vCPUs (Intel Xeon).", "r²SCAN+rVV10 relaxation of a slab in our DFT code, 5 runs (48 to 120 atoms): 98 to 1,208 s each on 16 vCPUs (Intel Xeon).", "r²SCAN+rVV10 single point of a slab in our DFT code, 2 runs (120 atoms): 380 to 491 s each on 60 vCPUs (Intel Xeon).", "r²SCAN+rVV10 single point of a slab in our DFT code, 3 runs (48 to 72 atoms): 182 to 374 s each on 16 vCPUs (Intel Xeon)."]}